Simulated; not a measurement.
{"material": "amorphous Si₈₈B₆Ca₆ oxynitride with 68% N", "nominal_atomic_percent": {"B": 2.47, "Ca": 2.47, "N": 39.96, "O": 18.81, "Si": 36.28}, "how_its_cells_were_made": "The learned potential PET-MAD-S 1.6 cooled 6 melts of about 102 atoms (starting temperature 4000 to 4300 K) at 110 to 120 K/ps, with its pressure corrected to DFT's, to 45% of their starting temperature, and then to 300 K in a few ps. VASP, in r²SCAN+rVV10 without spin, then relaxed each glass's atoms and volume at 0 K. Springs kept the hot anions from pairing. So fast a quench leaves more disorder than a real glass has, and the composition may really crystallise or unmix.", "caution": "Some of these results are doubtful; see the notes after them.", "cells": 6, "density": {"method": "The volume that VASP's r²SCAN+rVV10 gave after the learned potential's quench.", "known_error": "It was 4% from the measured density (root mean square) in 45 oxide glasses and dense films.", "g_per_cm3": 2.83}, "thermal_conductivity": {"method": "Calculated by the harmonic theory of Allen and Feldman, in r²SCAN+rVV10 without spin, by our plane-wave PAW DFT code. That relaxed each cell's atoms again at its volume, to 0.003 eV/Å, and found its force constants by perturbation theory, at 500 eV and Γ. They were interpolated to 4×4×4 wavevectors, with the long-ranged forces of the Born charges. A mode's diffusivity sums its couplings to the others by the heat flux, and we gave that sum's delta function a Gaussian's standard deviation of 1.7 to 1.8 meV, which is four spacings of the lower half of the modes. The modes have Bose–Einstein statistics, and the structure is frozen at every temperature. Anharmonicity, the long free paths of sound waves, any electrons' heat and a film's interfaces are left out.", "known_error": "It usually reads low, and it failed its check on films. For about 55 bulk oxide glasses at room temperature, it gave a median 0.8 of the measured value, and 0.65 to 1.1 for eight in ten. About a quarter of those were measured as diffusivities, which we multiplied by our own heat capacities. For 19 oxide and nitride films the median was 0.8 too, but that range was 0.5 to 1.6, and it predicted the changes between one laboratory's films no better than assuming none. In–Zn and In–Ga–Zn oxides read 0.45 to 0.75, and no oxide of Hf or Zr could be checked. Other temperatures are nearly unchecked, and the cold values can be much lower still, as Si₃N₄'s was at 100 K.", "numerical_tests": "In tests on three to fourteen oxide cells each, other k-points, a higher cutoff or HSE06 moved the value at 300 K by under 2%. Twice the atoms moved Al₂O₃'s by 2%, and SiO₂'s by −1 ± 8%. VASP's force constants, with our own sum, agreed within 3% in two cells.", "cautions": ["Some of these results are doubtful; see the notes after them."], "at_300_k_w_per_m_k": 1.16, "its_standard_error_over_the_cells": 0.02, "by_cell_at_300_k_w_per_m_k": {"1": 1.13, "2": 1.16, "3": 1.18, "4": 1.22, "5": 1.14, "6": 1.1}, "thermal_diffusivity_at_300_k_mm2_per_s": 0.581, "by_temperature_w_per_m_k": {"100 K": 0.442, "150 K": 0.699, "200 K": 0.896, "250 K": 1.04, "300 K": 1.16, "400 K": 1.31, "500 K": 1.4, "600 K": 1.46}, "notes_on_the_results": {"cautions": ["In cells 2, 3, 4, 5 and 6, halving or doubling the Gaussian changes the value at 100 K by 11 to 14%."]}}, "minimum_thermal_conductivity": {"method": "Cahill and Pohl's formula, for comparison, with the speeds of sound from Voigt's averages of VASP's r²SCAN+rVV10 elastic constants. For those a learned potential proposed how the ions follow a strain.", "known_error": "For about 75 oxides and nitrides, the value at 300 K was a median 1.0 times the measured one, and 0.7 to 1.6 for eight in ten. Such cells' Young's moduli average about a fifth under the measured ones, so the speeds are probably a tenth low.", "longitudinal_and_transverse_speeds_km_per_s": [8.75, 5.06], "at_300_k_w_per_m_k": 1.5, "at_high_temperature_w_per_m_k": 2.0}, "thermodynamics": {"method": "Our harmonic sums over the same r²SCAN+rVV10 modes of our DFT code, at constant volume.", "known_error": "They weren't checked against measurements. They leave out anharmonicity, expansion, the glass transition and the configurational entropy.", "heat_capacity_j_per_g_k": {"100 K": 0.19, "150 K": 0.342, "200 K": 0.48, "250 K": 0.601, "300 K": 0.703, "400 K": 0.858, "500 K": 0.961, "600 K": 1.03}, "vibrational_entropy_at_300_k_j_per_k_and_mole_of_atoms": 11.2, "zero_point_energy_mev_per_atom": 109.0}, "vibrations": {"method": "Our sums over the same harmonic r²SCAN+rVV10 modes and Allen–Feldman diffusivities of our DFT code, with the cells pooled. A participation ratio is 1 where all atoms share a mode's energy equally.", "known_error": "They weren't checked against measurements. In four cells of various glasses, VASP's wavenumbers agreed within about 5 cm⁻¹ (root mean square). So small a cell describes the lowest band poorly, and overstates a localised mode's participation ratio.", "columns": ["per cent of the modes", "their mean diffusivity in mm²/s", "per cent of the conductivity at 300 K", "their mean participation ratio at Γ", "per cent of the infrared intensity at Γ, by the Born charges of every cell"], "by_wavenumber_per_cm": {"0 to 100": [1.7, 1.634, 8.4, 0.12, 0.1], "100 to 200": [8.9, 0.807, 20.8, 0.37, 0.7], "200 to 300": [12.0, 0.708, 22.8, 0.46, 1.2], "300 to 400": [13.0, 0.625, 19.6, 0.49, 3.2], "400 to 500": [11.8, 0.495, 12.3, 0.47, 6.8], "500 to 600": [8.1, 0.431, 6.1, 0.42, 5.6], "600 to 700": [7.9, 0.338, 3.9, 0.35, 6.6], "700 to 800": [8.5, 0.228, 2.2, 0.3, 10.5], "800 to 900": [7.8, 0.203, 1.4, 0.23, 22.6], "900 to 1000": [7.7, 0.226, 1.2, 0.2, 19.7], "1000 to 1100": [6.3, 0.247, 0.8, 0.19, 10.2], "1100 to 1200": [4.1, 0.211, 0.3, 0.11, 7.0], "1200 to 1300": [1.5, 0.122, 0.1, 0.04, 2.7], "1300 to 1400": [0.5, 0.045, 0.0, 0.02, 1.4], "1400 to 1500": [0.1, 0.068, 0.0, 0.03, 0.5], "1500 to 1600": [0.1, 0.015, 0.0, 0.02, 0.2], "1800 to 1900": [0.1, 0.04, 0.0, 0.02, 0.7], "1900 to 2000": [0.1, 0.036, 0.0, 0.02, 0.3]}}, "dielectric_response": {"method": "Perturbation theory in r²SCAN+rVV10 by our DFT code, on a shifted 2×2×2 mesh, with the ions' part from the harmonic modes at Γ. One soft mode can dominate that part in a cell, so these are medians over every cell.", "known_error": "These weren't themselves checked against measurements. In 356 oxide cells both constants were a median 2% above those of a method in VASP, whose static constant erred by about 25% against measured oxides. That one was 1.6 to 1.8 times too high for five of nine films with much La or Zr, and only 0.4 to 0.6 of the four highest measured constants, those of Nb₂O₅, SrTa₂O₆, LaLuO₃ and a bismuth borate.", "electronic_dielectric_constant": 3.46, "static_dielectric_constant": 7.28, "mean_born_charges_e": {"B": 1.91, "Ca": 2.43, "N": -2.28, "O": -1.94, "Si": 3.22}}, "notes_on_the_results": {"caution": ["In these cells, as last relaxed in r²SCAN+rVV10 by our DFT code, boron has only two neighbours within 2 Å at 3 of 15 sites. The learned potential's fast quench often leaves such atoms, which a real glass needn't have. In r²SCAN+rVV10, cells with them typically have a harmonic mode at 1,800 to 2,100 cm⁻¹, which cells without them lack."]}, "run_times": ["r²SCAN+rVV10 relaxation, perturbation theory with a field and Allen–Feldman sums in our DFT code, 6 runs (99 to 102 atoms): 352 to 486 s each on 16 vCPUs (AMD EPYC)."]}